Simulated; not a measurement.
{"step": "SiCl3OCH(CH2N(CH3)2)(CH3)* → dmap* + SiCl3*", "abbreviations": {"dmap": "1-dimethylamino-2-propoxide, C5H12NO"}, "face": "δ-Ni₂Si(100)", "about": "Part of a network of reactions for the thermal atomic layer deposition of Ni2Si on itself. The slab was cut from the crystal at rev-vdW-DF2's lattice (a = 5.016, b = 3.715, c = 7.040 Å), and is 6.9 Å thick, with its lowest 44% of atoms held and Ni outermost. In rev-vdW-DF2 it had the lowest surface energy, by only 1 to 3%, of 57 endings of 9 low-index faces that aren't polar, each in its smallest cell, at chemical potentials midway between those of the film's equilibria with its two neighbouring solids. In rev-vdW-DF2's tests of this slab with Cl, CO and an adatom, a finer k-mesh than the energies' moved an energy of adsorption by up to 0.007 eV (0.5%), a wider cell (where the site was the same) by 0.009 eV (0.7%), and more held layers by 0.07 eV (5.0%), where the percentages are of those energies' mean size. The film is taken to be this form of the crystal, though it may grow in another, or be amorphous.", "method": "Plane-wave PAW DFT in our DFT code. rev-vdW-DF2 made the structures and vibrations, from starts that learned potentials proposed, and r²SCAN+rVV10, optB88-vdW and RPBE are single points on those structures. optB88-vdW is close kin to rev-vdW-DF2, so their agreement shows little, and RPBE has no dispersion, so it binds large fragments too weakly. A star marks what is adsorbed. Each fragment is alone in its cell on a clean face, where a film that grows is crowded and rough. Energies are electronic, with no zero-point energy unless they say so. The slab is Ni72Si36, with its lowest 48 atoms held, in a cell of 1.57 nm² by 25 Å, with a dipole correction. Its k-mesh is 2×2 shifted for structures and 2×2 shifted for energies, which are extrapolated from a Gaussian smearing of 0.2 eV. Each energy had a search for lower electronic states. rev-vdW-DF2's also tested for a magnet, and the other methods have spin only where it found one. Wavenumbers are with the slab held still, so by the reduced mass the stretch of a bond to one of its atoms is too low, by up to about half where that atom is much the lighter. Reactants and products are each at their lowest found, and apart, from runs that aren't among those timed here. For a metal complex that any cycle doses, a whole silane, H2, O2, O3 and N2O, that is only among the forms in which it lands from the gas. Free molecules and solids were relaxed in rev-vdW-DF2 too, in cells and meshes of their own, and each method has one cutoff for them and the slab. Atoms count as bonded within 1.22 times the sum of their covalent radii plus 0.1 Å, and hollows of different stacking aren't told apart.", "search": "The learned potential PET-MAD began 18 scans and 40 guesses with the bonds half made, and refined the lowest, which it also tried at 24 other places. Another learned potential climbed from 32 copies of the lowest tops. DFT tried 2 of the lowest paths, and a lower one may exist. Moves between sites and conformers are taken to be faster than the step. One calculator jumped between all these structures, which is the likely cause of any warning on its trajectory's energy.", "known_errors": ["Against 15 barriers of small molecules on Ru, Rh, Ir and NiAl, derived from measurements (three are those of functionals that match molecular beams, one of them RPBE), the mean absolute error was 0.41 eV (46% of the mean size) in rev-vdW-DF2, 0.50 (55%) in r²SCAN+rVV10, 0.35 (39%) in optB88-vdW and 0.16 (18%) in RPBE. On average rev-vdW-DF2 put the 7 from the gas 0.56 eV (77%) too low, the 5 splittings on the surface 0.29 eV (31%) too low and the 3 recombinations 0.28 eV (22%) too high. In rev-vdW-DF2, 29 differences between them of over 0.2 eV (0.87 on average) were 58% off, and 86% had the right sign. So rev-vdW-DF2 missed our pass mark (0.2 eV and 25%, with differences under 50% off and 85% right in sign). RPBE met it. Trends between faces are barely tested. No measured case had a halogen, a precursor or a large ligand, or was on Mo or a silicide.", "A random 162 steps were searched again on PET-MAD alone, about three times as hard and from another seed. In rev-vdW-DF2 its top was over 0.1 eV lower (about 14% of a typical barrier) in 24, and that much higher in 11. Only 10 of the lower ones were converged saddles that lead to the products, and those were at most 0.5 eV lower.", "As a test of the program alone, VASP made r²SCAN+rVV10 single points on the same structures for 1099 steps of smaller fragments without spin. Its barriers differed from our DFT code's by a mean 0.004 eV (0.6% of their mean size), and by at most 0.03."], "outcome": "The top is a saddle that was converged on DFT's forces, with a negative curvature along its mode. DFT relaxations from its two sides gave the structures before and after it. Those could stop at 0.05 eV/Å, so either may be a shelf and no true minimum. It's the highest point of a path of several stages, not all of which DFT followed.", "top_above_the_reactants_eV": {"rev-vdW-DF2": 0.82, "r²SCAN+rVV10": 0.91, "optB88-vdW": 0.93, "RPBE": 1.22, "range": "0.40 eV, 41% of their mean size (0.11 eV without RPBE)"}, "top_above_the_free_molecule_eV": {"rev-vdW-DF2": -0.92, "r²SCAN+rVV10": -1.09, "optB88-vdW": -0.96, "RPBE": 1.24, "range": "2.33 eV, 221% of their mean size (0.17 eV without RPBE)", "signs": "differ, but only by RPBE's"}, "reaction_energy_eV": {"rev-vdW-DF2": -0.79, "r²SCAN+rVV10": -0.88, "optB88-vdW": -0.66, "RPBE": -0.59, "range": "0.29 eV, 40% of their mean size (0.22 eV without RPBE)", "signs": "agree"}, "rates": {"about": "By transition-state theory, at kT/h over the highest in free energy of the top and the two sides, with no tunnelling, diffusion or count of equivalent paths. Where two fragments meet, a constant is per site, and is to be multiplied by both coverages. The adsorbate's atoms vibrate harmonically on a rigid slab, with imaginary modes and those under 50 cm⁻¹ raised to that, which understates the entropy of what is loosely bound.", "°C": [200, 300, 400], "forward": {"rev-vdW-DF2_zero_point_change_to_the_top_eV": -0.05, "rev-vdW-DF2_prefactor_over_the_top_at_300_°C_per_s": "1.4e+12", "log10_rate_constant_per_s": {"rev-vdW-DF2": [3.9, 5.3, 6.4], "r²SCAN+rVV10": [3.0, 4.6, 5.8], "optB88-vdW": [2.7, 4.4, 5.6], "RPBE": [-0.4, 1.8, 3.4], "range": [4.3, 3.5, 3.0], "range_without_RPBE": [1.2, 0.9, 0.8]}}, "backward": {"rev-vdW-DF2_zero_point_change_to_the_top_eV": -0.03, "rev-vdW-DF2_prefactor_over_the_top_at_300_°C_per_s": "3.2e+12", "log10_rate_constant_per_s": {"rev-vdW-DF2": [-4.4, -1.4, 0.7], "r²SCAN+rVV10": [-6.3, -3.0, -0.7], "optB88-vdW": [-4.2, -1.2, 0.8], "RPBE": [-6.5, -3.1, -0.8], "range": [2.3, 1.9, 1.6], "range_without_RPBE": [2.1, 1.8, 1.5]}}, "from_the_gas": {"about": "Of an ideal gas that is trapped at every collision, and then either leaves or takes this step, on 15 sites a nm².", "collisions_per_site_and_s_at_10_Pa": [5200.0, 4800.0, 4400.0], "log10_chance_per_collision": {"rev-vdW-DF2": [0.0, 0.0, -0.2], "r²SCAN+rVV10": [0.0, 0.0, 0.0], "optB88-vdW": [0.0, 0.0, -0.1], "RPBE": [-20.1, -17.7, -16.0], "range": [20.1, 17.7, 16.0], "range_without_RPBE": [0.0, 0.0, 0.2]}}}, "in_rev-vdW-DF2": {"apart": {"SiCl3OCH(CH2N(CH3)2)(CH3)*": "N to 1 Ni; Cl to 1 Ni", "dmap*": "O to 1 Ni and 1 Si; N to 1 Ni", "SiCl3*": "Si to 2 Ni; Cl to 1 Ni"}, "along_the_path": {"before": {"eV_against_the_top_on_the_structures_mesh": -0.71, "parting_O19–Si20_Å": 1.68, "bonded": "N to 1 Ni; O to 1 Ni; Si to 1 Ni; Cl to 1 Ni (×2)"}, "top": {"eV_against_the_top_on_the_structures_mesh": 0.0, "parting_O19–Si20_Å": 2.59, "bonded": "N to 1 Ni; O to 1 Ni; Si to 1 Ni; Cl to 1 Ni (×2)"}, "after": {"eV_against_the_top_on_the_structures_mesh": -0.35, "parting_O19–Si20_Å": 3.22, "bonded": "N to 1 Ni; O to 2 Ni; Si to 1 Ni; Cl to 1 Ni (×2)"}}, "at_the_top": {"bonds_to_the_slab_Å": {"N10–Ni(s)": [2.06], "O19–Ni(s)": [1.96], "Si20–Ni(s)": [2.23], "Cl21–Ni(s)": [2.27], "Cl23–Ni(s)": [2.41]}, "own_bonds_Å": {"C1–C5": 1.52, "C5–C7": 1.54, "C7–N10": 1.49, "N10–C11": 1.48, "N10–C15": 1.49, "C5–O19": 1.42, "Si20–Cl21": 2.23, "Si20–Cl22": 2.1, "Si20–Cl23": 2.18}, "bader_charge_e": -0.64, "bader_charges_e": {"C1": 0.01, "C5": 0.53, "C7": 0.29, "N10": -0.93, "C11": 0.29, "C15": 0.28, "O19": -1.03, "Si20": 1.81, "Cl21": -0.65, "Cl22": -0.71, "Cl23": -0.66}, "work_function_eV": {"clean": 4.96, "with_it": 4.56}, "d_band_centre_of_the_bonded_atoms_when_clean_eV": -1.42, "largest_move_of_a_slab_atom_Å": 0.42, "wavenumbers_cm-1": "139i 42 49 64 65 84 103 128 138 149 152 170 186 202 208 228 245 265 282 301 328 337 340 383 396 445 477 489 491 566 812 833 898 911 980 998 1039 1066 1078 1116 1149 1156 1220 1265 1303 1333 1343 1353 1375 1400 1414 1418 1427 1428 1437 1439 1459 2850 2865 2885 2902 2926 2927 2944 2989 3008 3026 3030 3061", "structure_Å": "C1 0.00 0.00 2.64; H2 0.99 -0.47 2.71; H3 -0.49 -0.35 1.72; H4 -0.60 -0.35 3.50; C5 0.11 1.52 2.66; H6 0.54 1.82 3.63; C7 -1.33 2.09 2.63; H8 -1.72 2.06 3.66; H9 -1.99 1.47 2.00; N10 -1.45 3.49 2.12; C11 -2.85 3.91 2.38; H12 -3.54 3.20 1.91; H13 -3.01 4.92 1.97; H14 -3.04 3.94 3.47; C15 -0.54 4.41 2.85; H16 -0.74 4.35 3.94; H17 0.50 4.13 2.65; H18 -0.72 5.43 2.50; O19 0.92 2.09 1.65; Si20 3.39 1.43 2.03; Cl21 5.26 0.22 2.20; Cl22 2.94 1.19 4.06; Cl23 4.06 3.50 2.05; Ni(s) -1.00 3.46 0.12; Ni(s) 2.05 1.32 0.25; Ni(s) 5.32 -0.49 0.04; Ni(s) 3.50 3.57 -0.28"}}, "notes": ["SiCl3OCH(CH2N(CH3)2)(CH3)* is taken as it lands from the gas, with no full bond from its Si to the slab. A form with one may be much lower, and may be the one in which it lands on another face.", "Whatever has over nine atoms other than H is in a wider cell than the rest. Each energy is taken against its own cell's clean slab."], "doubts": ["Some of these results are doubtful; see the notes after them."], "notes_on_the_results": {"doubts": ["On PET-MAD the molecule broke as it landed in 34 of 112 tries, so it probably also has a faster way to split than this one."]}, "run_times": ["a search for a fragment's poses with the learned potential PET-MAD (131 atoms): 1,769 s on 16 vCPUs (Intel Xeon).", "a search for a step's saddles with the learned potential PET-MAD (131 atoms): 3,231 s on 16 vCPUs (Intel Xeon).", "rev-vdW-DF2 search for a saddle and its ends in our DFT code, with the learned potential PET-MAD choosing the steps (131 atoms): 2,222 s on 16 vCPUs (AMD EPYC).", "rev-vdW-DF2 relaxation of a slab in our DFT code (108 atoms): 70 s on 16 vCPUs (AMD EPYC).", "rev-vdW-DF2 single point on a slab in our DFT code, with a search for lower electronic states, 3 runs (108 to 131 atoms): 65 to 1,196 s each on 16 vCPUs (AMD EPYC, Intel Xeon).", "r²SCAN+rVV10 single point on a slab in our DFT code, with a search for lower electronic states, 2 runs (108 to 131 atoms): 272 to 334 s each on 16 vCPUs (AMD EPYC).", "optB88-vdW single point on a slab in our DFT code, with a search for lower electronic states, 2 runs (108 to 131 atoms): 76 to 269 s each on 16 vCPUs (AMD EPYC, Intel Xeon).", "RPBE single point on a slab in our DFT code, with a search for lower electronic states, 2 runs (108 to 131 atoms): 70 to 73 s each on 16 vCPUs (AMD EPYC, Intel Xeon).", "searches for saddles and their ends with a learned potential, and not DFT (131 atoms): 29 s on one shared H100.", "rev-vdW-DF2 force constants of an adsorbate by finite differences in our DFT code, 4 runs (131 atoms): 1,145 to 2,568 s each on 16 vCPUs (AMD EPYC, Intel Xeon)."]}